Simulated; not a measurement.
{"material": "amorphous Sc₀.₅Si₀.₅O₁.₀₇N₀.₄₆ on GaN", "family": "amorphous insulators on GaN and silicon carbide", "design": {"channel": "GaN", "host": "Si", "guest": "Sc", "share": 0.5, "nitrogen": 0.3}, "what": "one cell of amorphous Sc₀.₅Si₀.₅O₁.₀₇N₀.₄₆", "formula": "Sc23N21O49Si23", "method": "Quenched from the melt with the learned potential PET-MAD, which also gave the vibrations, and relaxed with its cell in r²SCAN (our DFT code). The gap with vibrations is from one snapshot, so its difference from the gap at rest is noisy. A gap is at Γ. It passes over one filled level for every 20 anions, and up to as many empty ones that are spread over fewer than ten atoms. The optical permittivity is from r²SCAN in VASP.", "check_against_measurements": {"summary": "Barriers for holes were compared with 18 photoemission values from three groups, mostly of simple oxides on GaN. A change of insulator within one group's values was 0.63 eV off, against 1.03 eV for predicting no change, but among the metal oxides alone it was hardly better than predicting no change. Barriers for electrons failed the same check (1.6 eV off, no better than no change), and oxynitrides, the interface's own dipole and the other properties are unchecked.", "properties": {"barrier for holes": {"bar": "missed, with an error in a change of 0.63 eV, where 0.5 was allowed and predicting no change gives 1.03", "least_change_taken_as_resolved": "0.65 eV"}}, "failed": {"barrier for electrons": "an error in a change of 1.63 eV, against a bar of 0.50 and 1.60 for predicting no change"}}, "known_limit": "Against 12 measured cases on GaN and SiC, ten of this method's conduction edges were within about 0.8 eV, as often high as low. MgO's was about 3 eV too low, and that of an oxide of Al and Ti 1.5 eV too high. So a change in the barrier for electrons between insulators was no better than predicting none.", "caveats": ["By our own rule, a cell is partly crystallised if its cations' strongest Bragg peak is over half a perfect crystal's. Glassy ones have 0.15 to 0.4 of it, and some lie between.", "The hybrid's gaps of these glasses can miss those of real films by about 2 eV either way. Silica's is 9.9 eV against a measured 8.9 (Afanas'ev and Stesmans, 2000), and MgO's barriers on GaN are 2.3 eV for holes and 0.1 for electrons, against a measured 1.2 and 2.8 (Supardan and colleagues, 2019)."], "quench_ps": 13.8, "partly_crystallised": false, "density_g_cm3": 3.079, "optical_permittivity_zz": 3.652, "gap_ev": {"r2scan": 3.686, "hse06": 4.788, "dielectric_dependent_pbe0": 5.772, "dielectric_dependent_pbe0_with_vibrations": 5.64}, "cations": {"Sc": {"anions_around": 5.696, "median_bond_angstrom": 2.147}, "Si": {"anions_around": 4.0, "median_bond_angstrom": 1.678}}, "largest_force_left_ev_angstrom": 0.051, "structure_from_learned_potential": {"lattice_angstrom": [[11.446, 0.0, 0.0], [0.0, 11.446, 0.0], [0.0, 0.0, 11.446]], "sites_fractional": [["N", 0.2982, 0.806, 0.9915], ["O", 0.1933, 0.9189, 0.6273], ["N", 0.282, 0.0591, 0.4609], ["O", 0.1047, 0.7906, 0.2084], ["N", 0.6624, 0.0035, 0.3772], ["O", 0.3908, 0.3297, 0.1989], ["O", 0.0646, 0.6478, 0.9798], ["Si", 0.6011, 0.1354, 0.3548], ["O", 0.8662, 0.6143, 0.3115], ["O", 0.094, 0.8282, 0.8453], ["O", 0.6407, 0.5838, 0.7956], ["N", 0.7128, 0.8868, 0.9609], ["O", 0.6013, 0.3957, 0.6483], ["N", 0.4328, 0.0672, 0.6396], ["Sc", 0.0734, 0.3945, 0.9256], ["O", 0.1633, 0.2718, 0.1679], ["Si", 0.3607, 0.75, 0.8677], ["Sc", 0.3187, 0.6371, 0.6431], ["O", 0.3743, 0.5017, 0.3845], ["Si", 0.9232, 0.6122, 0.9601], ["O", 0.9702, 0.8623, 0.6141], ["Si", 0.2508, 0.3514, 0.5731], ["Si", 0.5462, 0.2188, 0.9592], ["Sc", 0.2186, 0.9388, 0.8067], ["Si", 0.3544, 0.0245, 0.3386], ["Si", 0.7282, 0.8828, 0.3324], ["Sc", 0.1132, 0.8215, 0.0268], ["O", 0.0582, 0.2336, 0.8609], ["O", 0.1009, 0.8316, 0.4385], ["Sc", 0.7229, 0.6598, 0.1944], ["Sc", 0.4392, 0.3417, 0.7163], ["Sc", 0.7642, 0.7176, 0.7323], ["O", 0.8404, 0.0666, 0.5637], ["O", 0.9448, 0.9214, 0.033], ["Si", 0.6205, 0.5435, 0.6578], ["Si", 0.0969, 0.1894, 0.7282], ["Sc", 0.8064, 0.5052, 0.4466], ["O", 0.1494, 0.3828, 0.4817], ["N", 0.2272, 0.2267, 0.6603], ["O", 0.9707, 0.5256, 0.5272], ["Si", 0.8285, 0.8455, 0.0577], ["N", 0.8989, 0.6381, 0.8102], ["Sc", 0.4128, 0.7212, 0.1096], ["N", 0.7525, 0.5845, 0.6019], ["N", 0.6143, 0.2428, 0.2434], ["Sc", 0.5053, 0.736, 0.4564], ["O", 0.8434, 0.0514, 0.8502], ["O", 0.4143, 0.5621, 0.0294], ["N", 0.8498, 0.6979, 0.0603], ["Si", 0.4741, 0.0755, 0.7811], ["Sc", 0.4699, 0.3591, 0.3785], ["Sc", 0.24, 0.8195, 0.3278], ["Sc", 0.912, 0.4858, 0.6906], ["N", 0.1421, 0.6034, 0.3756], ["N", 0.2904, 0.6187, 0.8357], ["O", 0.089, 0.0524, 0.7596], ["O", 0.5067, 0.6084, 0.6006], ["Si", 0.5849, 0.8136, 0.997], ["N", 0.2492, 0.4015, 0.9851], ["O", 0.2962, 0.4593, 0.6514], ["Sc", 0.0058, 0.0528, 0.9158], ["Si", 0.4752, 0.2087, 0.1853], ["O", 0.4955, 0.8889, 0.0794], ["O", 0.0627, 0.4724, 0.7719], ["O", 0.3365, 0.6851, 0.2618], ["O", 0.4482, 0.453, 0.848], ["Si", 0.1034, 0.8241, 0.5805], ["Sc", 0.6224, 0.0097, 0.5764], ["O", 0.6371, 0.4253, 0.4319], ["O", 0.278, 0.9793, 0.225], ["O", 0.5997, 0.3484, 0.9992], ["O", 0.9629, 0.1808, 0.414], ["O", 0.3325, 0.7389, 0.5], ["Si", 0.335, 0.5044, 0.9229], ["O", 0.3824, 0.0089, 0.8655], ["Sc", 0.9096, 0.4774, 0.1738], ["O", 0.534, 0.8615, 0.5621], ["Si", 0.3313, 0.1508, 0.5635], ["N", 0.4498, 0.1565, 0.0533], ["O", 0.6519, 0.759, 0.3435], ["Si", 0.7135, 0.0253, 0.8906], ["O", 0.3427, 0.809, 0.738], ["O", 0.506, 0.7643, 0.8833], ["O", 0.4075, 0.8939, 0.3738], ["Si", 0.8592, 0.9233, 0.5534], ["N", 0.8148, 0.3268, 0.5507], ["Si", 0.271, 0.5646, 0.3106], ["O", 0.8515, 0.8706, 0.4158], ["N", 0.4972, 0.2144, 0.8215], ["Sc", 0.024, 0.2538, 0.2741], ["N", 0.4536, 0.1269, 0.3073], ["Si", 0.2612, 0.3664, 0.1305], ["O", 0.1363, 0.6953, 0.6319], ["O", 0.8927, 0.2925, 0.17], ["O", 0.9939, 0.4202, 0.3288], ["O", 0.7802, 0.8634, 0.1971], ["O", 0.7504, 0.8754, 0.6292], ["Sc", 0.0964, 0.659, 0.8036], ["Sc", 0.578, 0.531, 0.9607], ["Si", 0.0694, 0.4892, 0.4306], ["Sc", 0.001, 0.734, 0.3286], ["O", 0.9928, 0.2291, 0.6416], ["Sc", 0.343, 0.9935, 0.0442], ["N", 0.6095, 0.195, 0.4927], ["N", 0.5981, 0.6855, 0.0725], ["Si", 0.9001, 0.2008, 0.5371], ["O", 0.7328, 0.4805, 0.1717], ["O", 0.6703, 0.1379, 0.9715], ["O", 0.1671, 0.0006, 0.9829], ["Si", 0.6688, 0.3222, 0.5312], ["Sc", 0.7262, 0.3106, 0.1238], ["O", 0.2326, 0.4877, 0.1991], ["N", 0.9229, 0.4675, 0.9975], ["Sc", 0.359, 0.9103, 0.5628], ["N", 0.3779, 0.2899, 0.5206], ["O", 0.6113, 0.0156, 0.7836]]}, "structure_after_r2scan": {"lattice_angstrom": [[11.612, 0.198, -0.083], [0.198, 11.26, 0.056], [-0.083, 0.056, 11.382]], "sites_fractional": [["N", 0.2973, 0.8109, 0.9923], ["O", 0.1907, 0.9209, 0.623], ["N", 0.2845, 0.056, 0.4583], ["O", 0.101, 0.8022, 0.2095], ["N", 0.6617, 0.9972, 0.3858], ["O", 0.3917, 0.3311, 0.2034], ["O", 0.0657, 0.6536, 0.9815], ["Si", 0.6013, 0.1327, 0.3583], ["O", 0.8699, 0.6098, 0.3084], ["O", 0.0903, 0.8359, 0.8444], ["O", 0.6487, 0.5838, 0.7997], ["N", 0.7089, 0.8849, 0.9645], ["O", 0.6175, 0.3923, 0.6514], ["N", 0.4305, 0.0638, 0.6402], ["Sc", 0.0854, 0.3885, 0.9288], ["O", 0.1676, 0.2742, 0.16], ["Si", 0.3599, 0.7528, 0.8697], ["Sc", 0.3199, 0.6348, 0.6461], ["O", 0.3676, 0.5031, 0.387], ["Si", 0.9295, 0.6115, 0.9609], ["O", 0.9697, 0.8579, 0.6161], ["Si", 0.2484, 0.3512, 0.5828], ["Si", 0.5426, 0.2207, 0.9603], ["Sc", 0.2125, 0.9445, 0.8031], ["Si", 0.3598, 0.0222, 0.3381], ["Si", 0.7277, 0.8751, 0.337], ["Sc", 0.1142, 0.825, 0.0285], ["O", 0.0579, 0.2298, 0.8611], ["O", 0.0959, 0.8351, 0.4365], ["Sc", 0.7253, 0.6556, 0.1946], ["Sc", 0.4529, 0.3505, 0.7099], ["Sc", 0.7667, 0.7184, 0.7336], ["O", 0.8548, 0.0717, 0.5574], ["O", 0.938, 0.9195, 0.0327], ["Si", 0.627, 0.5434, 0.6617], ["Si", 0.0897, 0.1917, 0.725], ["Sc", 0.8021, 0.5101, 0.4462], ["O", 0.151, 0.3892, 0.4888], ["N", 0.218, 0.2201, 0.6579], ["O", 0.9677, 0.5263, 0.5206], ["Si", 0.8266, 0.8422, 0.0596], ["N", 0.9046, 0.638, 0.8091], ["Sc", 0.4129, 0.7247, 0.1126], ["N", 0.7529, 0.588, 0.6031], ["N", 0.6151, 0.2366, 0.2432], ["Sc", 0.5026, 0.7307, 0.4551], ["O", 0.8324, 0.0496, 0.8451], ["O", 0.4169, 0.5645, 0.0318], ["N", 0.85, 0.6926, 0.0605], ["Si", 0.4673, 0.0766, 0.7827], ["Sc", 0.4644, 0.3566, 0.3844], ["Sc", 0.2334, 0.8287, 0.3271], ["Sc", 0.9232, 0.4848, 0.6898], ["N", 0.1362, 0.6054, 0.3706], ["N", 0.2904, 0.6228, 0.8382], ["O", 0.0735, 0.0518, 0.7475], ["O", 0.5062, 0.5995, 0.6059], ["Si", 0.5819, 0.8155, 0.9997], ["N", 0.2613, 0.3995, 0.982], ["O", 0.2969, 0.456, 0.6629], ["Sc", 0.9965, 0.0451, 0.9056], ["Si", 0.4773, 0.2078, 0.1866], ["O", 0.4921, 0.8944, 0.0786], ["O", 0.0711, 0.4716, 0.7733], ["O", 0.3272, 0.6891, 0.26], ["O", 0.4556, 0.46, 0.8461], ["Si", 0.1022, 0.8257, 0.579], ["Sc", 0.6135, 0.0021, 0.5806], ["O", 0.6272, 0.4328, 0.4308], ["O", 0.2812, 0.9837, 0.2231], ["O", 0.5977, 0.3485, 0.0021], ["O", 0.9876, 0.1807, 0.4179], ["O", 0.332, 0.7371, 0.5011], ["Si", 0.3417, 0.5056, 0.9232], ["O", 0.3717, 0.017, 0.8644], ["Sc", 0.9105, 0.47, 0.1723], ["O", 0.5335, 0.8512, 0.5671], ["Si", 0.3269, 0.1486, 0.5639], ["N", 0.4483, 0.1593, 0.0536], ["O", 0.655, 0.7507, 0.3478], ["Si", 0.7076, 0.0229, 0.8913], ["O", 0.3407, 0.8128, 0.7387], ["O", 0.5027, 0.7642, 0.8872], ["O", 0.4115, 0.887, 0.3718], ["Si", 0.861, 0.9265, 0.5535], ["N", 0.8145, 0.3272, 0.5233], ["Si", 0.2651, 0.5675, 0.3086], ["O", 0.8516, 0.8635, 0.4187], ["N", 0.4939, 0.2167, 0.821], ["Sc", 0.0329, 0.2443, 0.2674], ["N", 0.4563, 0.1247, 0.3096], ["Si", 0.2658, 0.368, 0.129], ["O", 0.14, 0.6946, 0.6324], ["O", 0.8934, 0.2826, 0.1709], ["O", 0.0069, 0.4135, 0.3204], ["O", 0.78, 0.8587, 0.2009], ["O", 0.7529, 0.8841, 0.6303], ["Sc", 0.0986, 0.6614, 0.8047], ["Sc", 0.58, 0.5335, 0.9635], ["Si", 0.0677, 0.4892, 0.4259], ["Sc", 0.9981, 0.7368, 0.3254], ["O", 0.984, 0.2503, 0.6452], ["Sc", 0.3373, 0.0012, 0.0423], ["N", 0.6044, 0.198, 0.4941], ["N", 0.597, 0.6859, 0.077], ["Si", 0.9085, 0.2058, 0.5296], ["O", 0.7349, 0.4756, 0.1653], ["O", 0.6664, 0.1364, 0.9739], ["O", 0.1585, 0.0056, 0.9808], ["Si", 0.6704, 0.3236, 0.5234], ["Sc", 0.7266, 0.3019, 0.1255], ["O", 0.2328, 0.4916, 0.1944], ["N", 0.9383, 0.4649, 0.9983], ["Sc", 0.3581, 0.9053, 0.5664], ["N", 0.3734, 0.2892, 0.5277], ["O", 0.6025, 0.0101, 0.7885]]}, "run_times": ["r²SCAN and HSE06 on the channel's crystal in our DFT code (4 atoms): 11 s on 16 vCPUs (Intel Xeon).", "melt, quench and vibrations of the glass with PET-MAD, 6 runs (116 atoms): 2,148 to 4,333 s each on 4 vCPUs (AMD EPYC).", "r²SCAN relaxation of the glass in our DFT code, 6 runs (116 atoms): 137 to 401 s each on 16 vCPUs (AMD EPYC, Intel Xeon).", "levels of the glass in our DFT code, once with HSE06 and twice with dielectric-dependent PBE0, 6 runs (116 atoms): 233 to 393 s each on 16 vCPUs (AMD EPYC, Intel Xeon).", "melt and quench of the insulator on the channel with PET-MAD, 10 runs (297 atoms): 944 to 4,767 s each on 16 vCPUs (AMD EPYC, Intel Xeon).", "r²SCAN relaxation of the stack in our DFT code, 10 runs (387 atoms): 344 to 1,534 s each on 16 vCPUs (AMD EPYC, Intel Xeon)."]}